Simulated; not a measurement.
{"series": "Capture at the (+2/+1) level of defects on a site of Zn in zinc-blende ZnS", "what_changes": "the atom that is put in", "about": "These values are gathered from the members' own records, and the series may have further members that aren't given here. A pair of members is compared in the methods that have both. The methods disagree on it if two put it in opposite orders, each by more than any stated margin, and it's otherwise too close to tell if one is within that margin. Signs are counted likewise. A percentage is null where the mean size is within the margin. Agreement between methods doesn't show that they're right.", "quantities": [{"quantity": "the level above the valence band, in eV", "methods_and_checks": ["DFT, in supercells of 120 to 224 sites, with the screened hybrid HSE06, r²SCAN with 1/ε∞ of exact exchange (DD-r²SCAN), the middle-range hybrid HISS and plain r²SCAN. Each has its own band edges and its own curves, along the line between the two charges' minima. A small v is a vacancy. HSE06's levels passed their lab check, missing 55 measured ones, mostly in Si, Ge and GaN, by 0.13 eV on average (10% of the gap), while HISS's and r²SCAN's failed it. HSE06's differences within a host missed by 0.14 eV, nearly their own mean size, its only three in oxides were about 0.4 eV too shallow, and no gate oxide or silicon nitride was checked."], "members": [{"member": "S_Zn", "note": "Its own record has further notes. It's outside the gap in r²SCAN.", "HSE06": 0.25, "DD-r²SCAN": 0.38, "HISS": 0.56}, {"member": "Ti_Zn", "HSE06": 0.63, "DD-r²SCAN": 0.81, "HISS": 0.47, "r²SCAN": 0.53}, {"member": "Ge_Zn", "HSE06": 1.67, "DD-r²SCAN": 1.89, "HISS": 2.07, "r²SCAN": 1.07}, {"member": "Sn_Zn", "HSE06": 1.63, "DD-r²SCAN": 1.86, "HISS": 2.04, "r²SCAN": 1.06}, {"member": "Pb_Zn", "HSE06": 0.66, "DD-r²SCAN": 0.82, "HISS": 0.97, "r²SCAN": 0.12}], "agreement": {"margin": 0.03, "all methods": {"on_each_member's_sign": {"agree": 5, "disagree": 0}, "on_each_pair's_order": {"agree": 7, "disagree": 2, "too_close_to_tell": 1}}, "DD-r²SCAN against HSE06": {"on_each_member's_sign": {"agree": 5, "disagree": 0}, "on_each_pair's_order": {"agree": 8, "disagree": 0, "too_close_to_tell": 2}, "mean_difference": 0.184, "mean_absolute_difference_as_percent_of_the_mean_size": 19.0, "mean_absolute_difference_in_changes_between_members_as_percent_of_their_mean_size": 6.8}, "HISS against HSE06": {"on_each_member's_sign": {"agree": 5, "disagree": 0}, "on_each_pair's_order": {"agree": 7, "disagree": 1, "too_close_to_tell": 2}, "mean_difference": 0.254, "mean_absolute_difference_as_percent_of_the_mean_size": 32.9, "mean_absolute_difference_in_changes_between_members_as_percent_of_their_mean_size": 32.0}, "r²SCAN against HSE06": {"on_each_member's_sign": {"agree": 4, "disagree": 0}, "on_each_pair's_order": {"agree": 4, "disagree": 0, "too_close_to_tell": 2}, "mean_difference": -0.452, "mean_absolute_difference_as_percent_of_the_mean_size": 39.4, "mean_absolute_difference_in_changes_between_members_as_percent_of_their_mean_size": 37.4}}}, {"quantity": "the mean of the two charges' relaxation energies, in eV", "methods_and_checks": ["DFT, in supercells of 120 to 224 sites, with the screened hybrid HSE06, r²SCAN with 1/ε∞ of exact exchange (DD-r²SCAN), the middle-range hybrid HISS and plain r²SCAN. Each has its own band edges and its own curves, along the line between the two charges' minima. A small v is a vacancy. These missed their lab check: 20 in HSE06, mostly in GaN, were too large by 0.17 eV on average (53% of their mean), as an offset and not a factor, though changes within a host were good to 28%."], "members": [{"member": "S_Zn", "note": "Its own record has further notes.", "HSE06": 0.88, "DD-r²SCAN": 0.9, "HISS": 1.19}, {"member": "Ti_Zn", "HSE06": 0.49, "DD-r²SCAN": 0.51, "HISS": 0.58, "r²SCAN": 0.4}, {"member": "Ge_Zn", "HSE06": 0.81, "DD-r²SCAN": 0.86, "HISS": 0.92, "r²SCAN": 0.76}, {"member": "Sn_Zn", "HSE06": 0.72, "DD-r²SCAN": 0.76, "HISS": 0.81, "r²SCAN": 0.67}, {"member": "Pb_Zn", "HSE06": 0.56, "DD-r²SCAN": 0.58, "HISS": 0.65, "r²SCAN": 0.45}], "agreement": {"margin": 0.03, "all methods": {"on_each_member's_sign": {"agree": 5, "disagree": 0}, "on_each_pair's_order": {"agree": 10, "disagree": 0}}, "DD-r²SCAN against HSE06": {"on_each_member's_sign": {"agree": 5, "disagree": 0}, "on_each_pair's_order": {"agree": 10, "disagree": 0}, "mean_difference": 0.03, "mean_absolute_difference_as_percent_of_the_mean_size": 4.3, "mean_absolute_difference_in_changes_between_members_as_percent_of_their_mean_size": 7.8}, "HISS against HSE06": {"on_each_member's_sign": {"agree": 5, "disagree": 0}, "on_each_pair's_order": {"agree": 10, "disagree": 0}, "mean_difference": 0.138, "mean_absolute_difference_as_percent_of_the_mean_size": 19.9, "mean_absolute_difference_in_changes_between_members_as_percent_of_their_mean_size": 44.7}, "r²SCAN against HSE06": {"on_each_member's_sign": {"agree": 4, "disagree": 0}, "on_each_pair's_order": {"agree": 6, "disagree": 0}, "mean_difference": -0.075, "mean_absolute_difference_as_percent_of_the_mean_size": 11.6, "mean_absolute_difference_in_changes_between_members_as_percent_of_their_mean_size": 19.6}}}, {"quantity": "the classical barrier to capturing an electron, in eV, where the level is in the gap and the curves give one under 2.5", "methods_and_checks": ["DFT, in supercells of 120 to 224 sites, with the screened hybrid HSE06, r²SCAN with 1/ε∞ of exact exchange (DD-r²SCAN), the middle-range hybrid HISS and plain r²SCAN. Each has its own band edges and its own curves, along the line between the two charges' minima. A small v is a vacancy. These missed their lab check: half of 16 in HSE06 were 0.12 to 2.3 eV where the measured activation energy is under 0.09, so a high one doesn't show that the real capture is slow."], "members": [{"member": "S_Zn", "note": "Its own record has further notes. HSE06's is not found, as too few points count."}, {"member": "Ti_Zn", "note": "HSE06's is over 2.5. r²SCAN's rests on an extended curve."}, {"member": "Ge_Zn", "note": "HSE06's, DD-r²SCAN's, HISS's and r²SCAN's rest on an extended curve."}, {"member": "Sn_Zn", "note": "HSE06's, DD-r²SCAN's, HISS's and r²SCAN's rest on an extended curve.", "HSE06": 0.45, "DD-r²SCAN": 0.67, "HISS": 0.44, "r²SCAN": 0.43}, {"member": "Pb_Zn", "note": "DD-r²SCAN's and HISS's rest on an extended curve."}]}, {"quantity": "the classical barrier to capturing a hole, in eV, where the level is in the gap and the curves give one under 2.5", "methods_and_checks": ["DFT, in supercells of 120 to 224 sites, with the screened hybrid HSE06, r²SCAN with 1/ε∞ of exact exchange (DD-r²SCAN), the middle-range hybrid HISS and plain r²SCAN. Each has its own band edges and its own curves, along the line between the two charges' minima. A small v is a vacancy. These missed their lab check: half of 16 in HSE06 were 0.12 to 2.3 eV where the measured activation energy is under 0.09, so a high one doesn't show that the real capture is slow."], "members": [{"member": "S_Zn", "note": "Its own record has further notes.", "HSE06": 0.09, "DD-r²SCAN": 0.02, "HISS": 0.09}, {"member": "Ti_Zn", "HSE06": 0.01, "DD-r²SCAN": 0.05, "HISS": 0.0, "r²SCAN": 0.02}, {"member": "Ge_Zn", "r²SCAN": 0.05}, {"member": "Sn_Zn", "HSE06": 0.38, "DD-r²SCAN": 0.55, "HISS": 0.61, "r²SCAN": 0.09}, {"member": "Pb_Zn", "HSE06": 0.01, "DD-r²SCAN": 0.05, "HISS": 0.06, "r²SCAN": 0.06}]}]}